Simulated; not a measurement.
{"series": "Ions by the loss of Me from AlMe(OH)ₙ, in the gas", "what_changes": "the number of OH ligands, n", "about": "These values are gathered from the members' own records, and the series may have further members that aren't given here. A pair of members is compared in the methods that have both. The methods disagree on it if two put it in opposite orders, each by more than any stated margin, and it's otherwise too close to tell if one is within that margin. Signs are counted likewise. A percentage is null where the mean size is within the margin. Agreement between methods doesn't show that they're right.", "quantities": [{"quantity": "the threshold at 0 K of dissociative attachment, with the electron on what is lost, in eV", "methods_and_checks": ["A threshold is the least energy that an electron has to bring for the parts at rest, with no barrier or resonance calculated, and a negative one means that the step gives out energy. Single points in PySCF, in a triple-zeta basis with diffuse functions (quadruple zeta for CCSD(T)), on ωB97X-D3(BJ) structures, with a shared spin–orbit shift and, unless the value is vertical, zero-point energy. A member may never have been made. Each ion has the lowest form that any start reached. Other isomers weren't searched for, and may lie lower. Thresholds of attachment aren't checked against measurements."], "members": [{"member": "e⁻ + AlMe → Al + CH3⁻", "ωB97M-V": 3.07, "PBE0-D3(BJ)": 3.01, "r²SCAN-D4": 2.93, "B2GP-PLYP-D3(BJ)": 3.01, "CCSD(T)": 2.99}, {"member": "e⁻ + AlMe(OH) → Al(OH) + CH3⁻", "ωB97M-V": 1.21, "PBE0-D3(BJ)": 1.59, "r²SCAN-D4": 1.66, "B2GP-PLYP-D3(BJ)": 1.44, "CCSD(T)": 1.31}, {"member": "e⁻ + AlMe(OH)2 → Al(OH)2 + CH3⁻", "ωB97M-V": 3.65, "PBE0-D3(BJ)": 3.52, "r²SCAN-D4": 3.42, "B2GP-PLYP-D3(BJ)": 3.57, "CCSD(T)": 3.54}], "agreement": {"margin": 0.05, "all methods": {"on_each_member's_sign": {"agree": 3, "disagree": 0}, "on_each_pair's_order": {"agree": 3, "disagree": 0}}, "PBE0-D3(BJ) against ωB97M-V": {"on_each_member's_sign": {"agree": 3, "disagree": 0}, "on_each_pair's_order": {"agree": 3, "disagree": 0}, "mean_difference": 0.0633, "mean_absolute_difference_as_percent_of_the_mean_size": 7.2, "mean_absolute_difference_in_changes_between_members_as_percent_of_their_mean_size": 20.9}, "r²SCAN-D4 against ωB97M-V": {"on_each_member's_sign": {"agree": 3, "disagree": 0}, "on_each_pair's_order": {"agree": 3, "disagree": 0}, "mean_difference": 0.0267, "mean_absolute_difference_as_percent_of_the_mean_size": 10.3, "mean_absolute_difference_in_changes_between_members_as_percent_of_their_mean_size": 27.9}, "B2GP-PLYP-D3(BJ) against ωB97M-V": {"on_each_member's_sign": {"agree": 3, "disagree": 0}, "on_each_pair's_order": {"agree": 3, "disagree": 0}, "mean_difference": 0.03, "mean_absolute_difference_as_percent_of_the_mean_size": 4.7, "mean_absolute_difference_in_changes_between_members_as_percent_of_their_mean_size": 12.7}, "CCSD(T) against ωB97M-V": {"on_each_member's_sign": {"agree": 3, "disagree": 0}, "on_each_pair's_order": {"agree": 3, "disagree": 0}, "mean_difference": -0.03, "mean_absolute_difference_as_percent_of_the_mean_size": 3.7, "mean_absolute_difference_in_changes_between_members_as_percent_of_their_mean_size": 8.6}}}, {"quantity": "the threshold at 0 K of dissociative ionisation, in eV", "methods_and_checks": ["A threshold is the least energy that an electron has to bring for the parts at rest, with no barrier or resonance calculated, and a negative one means that the step gives out energy. Single points in PySCF, in a triple-zeta basis with diffuse functions (quadruple zeta for CCSD(T)), on ωB97X-D3(BJ) structures, with a shared spin–orbit shift and, unless the value is vertical, zero-point energy. A member may never have been made. Each ion has the lowest form that any start reached. Other isomers weren't searched for, and may lie lower. The check that follows covers only the members that are marked as within it. On 16 measured thresholds of dissociative ionisation (of halomethanes, three hydrides and three carbonyls), ωB97M-V is off by a mean of 0.25 eV (2.1%), which passes the limit of 3% that was set beforehand, as do its trends."], "members": [{"member": "e⁻ + AlMe → Al⁺ + CH3 + 2 e⁻", "ωB97M-V": 8.78, "PBE0-D3(BJ)": 9.02, "r²SCAN-D4": 8.96, "B2GP-PLYP-D3(BJ)": 8.85, "CCSD(T)": 9.01}, {"member": "e⁻ + AlMe(OH) → Al(OH)⁺ + CH3 + 2 e⁻", "ωB97M-V": 10.33, "PBE0-D3(BJ)": 10.4, "r²SCAN-D4": 10.25, "B2GP-PLYP-D3(BJ)": 10.25, "CCSD(T)": 10.33}, {"member": "e⁻ + AlMe(OH)2 → Al(OH)2⁺ + CH3 + 2 e⁻", "note": "Al(OH)2⁺ keeps 2 imaginary modes, of up to 89i cm⁻¹, which pushing the atoms that way didn't remove.", "ωB97M-V": 10.84, "PBE0-D3(BJ)": 10.83, "r²SCAN-D4": 10.71, "B2GP-PLYP-D3(BJ)": 10.75, "CCSD(T)": 10.84}], "agreement": {"margin": 0.05, "all methods": {"on_each_member's_sign": {"agree": 3, "disagree": 0}, "on_each_pair's_order": {"agree": 3, "disagree": 0}}, "PBE0-D3(BJ) against ωB97M-V": {"on_each_member's_sign": {"agree": 3, "disagree": 0}, "on_each_pair's_order": {"agree": 3, "disagree": 0}, "mean_difference": 0.1, "mean_absolute_difference_as_percent_of_the_mean_size": 1.1, "mean_absolute_difference_in_changes_between_members_as_percent_of_their_mean_size": 12.1}, "r²SCAN-D4 against ωB97M-V": {"on_each_member's_sign": {"agree": 3, "disagree": 0}, "on_each_pair's_order": {"agree": 3, "disagree": 0}, "mean_difference": -0.01, "mean_absolute_difference_as_percent_of_the_mean_size": 1.3, "mean_absolute_difference_in_changes_between_members_as_percent_of_their_mean_size": 15.0}, "B2GP-PLYP-D3(BJ) against ωB97M-V": {"on_each_member's_sign": {"agree": 3, "disagree": 0}, "on_each_pair's_order": {"agree": 3, "disagree": 0}, "mean_difference": -0.0333, "mean_absolute_difference_as_percent_of_the_mean_size": 0.8, "mean_absolute_difference_in_changes_between_members_as_percent_of_their_mean_size": 7.8}, "CCSD(T) against ωB97M-V": {"on_each_member's_sign": {"agree": 3, "disagree": 0}, "on_each_pair's_order": {"agree": 3, "disagree": 0}, "mean_difference": 0.0767, "mean_absolute_difference_as_percent_of_the_mean_size": 0.8, "mean_absolute_difference_in_changes_between_members_as_percent_of_their_mean_size": 11.2}}}, {"quantity": "the threshold at 0 K of dissociative attachment, with the electron on what remains, in eV", "methods_and_checks": ["A threshold is the least energy that an electron has to bring for the parts at rest, with no barrier or resonance calculated, and a negative one means that the step gives out energy. Single points in PySCF, in a triple-zeta basis with diffuse functions (quadruple zeta for CCSD(T)), on ωB97X-D3(BJ) structures, with a shared spin–orbit shift and, unless the value is vertical, zero-point energy. A member may never have been made. Each ion has the lowest form that any start reached. Other isomers weren't searched for, and may lie lower. Thresholds of attachment aren't checked against measurements."], "members": [{"member": "e⁻ + AlMe → Al⁻ + CH3", "ωB97M-V": 2.8, "PBE0-D3(BJ)": 2.43, "r²SCAN-D4": 2.22, "B2GP-PLYP-D3(BJ)": 2.66, "CCSD(T)": 2.61}, {"member": "e⁻ + AlMe(OH)2 → Al(OH)2⁻ + CH3", "ωB97M-V": 2.2, "PBE0-D3(BJ)": 2.13, "r²SCAN-D4": 2.07, "B2GP-PLYP-D3(BJ)": 2.19, "CCSD(T)": 2.13}], "agreement": {"margin": 0.05, "all methods": {"on_each_member's_sign": {"agree": 2, "disagree": 0}, "on_each_pair's_order": {"agree": 1, "disagree": 0}}, "PBE0-D3(BJ) against ωB97M-V": {"on_each_member's_sign": {"agree": 2, "disagree": 0}, "on_each_pair's_order": {"agree": 1, "disagree": 0}, "mean_difference": -0.22, "mean_absolute_difference_as_percent_of_the_mean_size": 8.8, "mean_absolute_difference_in_changes_between_members_as_percent_of_their_mean_size": 50.0}, "r²SCAN-D4 against ωB97M-V": {"on_each_member's_sign": {"agree": 2, "disagree": 0}, "on_each_pair's_order": {"agree": 1, "disagree": 0}, "mean_difference": -0.355, "mean_absolute_difference_as_percent_of_the_mean_size": 14.2, "mean_absolute_difference_in_changes_between_members_as_percent_of_their_mean_size": 75.0}, "B2GP-PLYP-D3(BJ) against ωB97M-V": {"on_each_member's_sign": {"agree": 2, "disagree": 0}, "on_each_pair's_order": {"agree": 1, "disagree": 0}, "mean_difference": -0.075, "mean_absolute_difference_as_percent_of_the_mean_size": 3.0, "mean_absolute_difference_in_changes_between_members_as_percent_of_their_mean_size": 21.7}, "CCSD(T) against ωB97M-V": {"on_each_member's_sign": {"agree": 2, "disagree": 0}, "on_each_pair's_order": {"agree": 1, "disagree": 0}, "mean_difference": -0.13, "mean_absolute_difference_as_percent_of_the_mean_size": 5.2, "mean_absolute_difference_in_changes_between_members_as_percent_of_their_mean_size": 20.0}}}]}